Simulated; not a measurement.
{"formula": "SrCa3Si2", "space_group": "Pmc2_1", "property": "lattice thermal conductivity", "of": {"temperature_K": 600}, "method": {"name": "the phonons' Boltzmann equation with three-phonon, four-phonon and isotope scattering, and wave-like tunnelling between branches, on forces from r²SCAN", "program": "The DFT code, phono3py 4.13 and FourPhonon 1.3, with our own scripts for the force constants", "known_error": "In our test of r²SCAN near 300 K on 7 crystals with such strongly damped phonons, it was typically a factor of 1.4 from the measured value, and mostly too low."}, "notes": ["Sr and Ca are ordered here on sites with like surroundings, over which a real sample may mix them at random. The conductivity is the ordered model's. Scattering by disorder is left out, so the disordered alloy's may be several times lower, above all where it mixes unlike masses.", "The conductivity is a mean over directions, for the perfect lattice as it is at 0 K, whether or not that survives to this temperature.", "The force constants were fitted to the forces in 118 randomly displaced supercells, with Born charges found by perturbation theory with r²SCAN.", "The strongest bonds set the cubic forces' share, which says little of a loosely held atom.", "The carriers' medians are weighted by the heat that each mode carries, and that of the free path needn't be the product of the other two. These medians follow whichever modes still carry the heat, so more scattering can raise them.", "Branches are counted from the lowest at each wavevector.", "The phonons' mesh has 637 wavevectors, and a listed mode's share of the heat is that of all its equivalent wavevectors together. The modes nearest Γ also stand for the longer waves that the mesh misses, so their shares, and those of the lowest frequencies, depend on the mesh. The four-phonon rates are sampled at random, so the lifetime and share of a mode that is scattered mostly that way can be far off.", "Tunnelling between branches is in the conductivity, and is left out of the shares of the heat and of the medians.", "An element's sites are numbered in the order in which the structure lists them.", "Wavevectors q are in the reciprocal axes of the conventional cell."], "caution": "Some of these results are doubtful; see the notes after them.", "values": {"conductivity_W_per_m_K": 0.97, "conductivity_by_axis_W_per_m_K": {"a": 1.0, "b": 0.96, "c": 0.94}, "isotopically_pure_conductivity_W_per_m_K": 0.98, "conductivity_in_100_nm_grains_W_per_m_K": 0.87, "conductivity_by_axis_within_one_100_nm_grain_W_per_m_K": {"a": 0.91, "b": 0.85, "c": 0.85}, "frequency_below_which_heat_is_carried_in_100_nm_grains_cm-1": {"50%": 54, "90%": 185}, "percent_of_heat_by_the_lowest_three_branches_in_100_nm_grains": 63, "lattice_thermal_diffusivity_mm2_per_s": 0.69, "isochoric_heat_capacity_MJ_per_m3_K": 1.41, "heat_carriers": {"median_free_path_nm": 8.4, "median_speed_km_per_s": 2.6, "median_lifetime_ps": 2.9, "percent_of_heat_capacity_that_carries_half_the_heat": 0.87}, "frequency_below_which_heat_is_carried_cm-1": {"50%": 49, "90%": 179}, "percent_of_heat_by_frequency_cm-1": {"0 to 50": 52, "50 to 75": 18, "75 to 100": 7, "100 to 125": 3, "125 to 150": 4, "150 to 175": 5, "175 to 200": 5, "200 to 225": 3, "over 225": 4}, "percent_of_heat_by_branch": {"1": 20, "2": 21, "3": 27, "4": 2, "5": 2, "6": 2, "7 to 36": 25}, "modes_that_carry_the_most_heat": [{"branch": 3, "at": "q = (1/13, 0, 0)", "equivalent_wavevectors": 2, "frequency_cm-1": 28, "speed_km_per_s": 5.1, "lifetime_ps": 16, "percent_of_heat": 3.9}, {"branch": 3, "at": "q = (0, 1/7, 0)", "equivalent_wavevectors": 2, "frequency_cm-1": 27, "speed_km_per_s": 5.0, "lifetime_ps": 15, "percent_of_heat": 3.7}, {"branch": 3, "at": "q = (0, 1/7, 1/7)", "equivalent_wavevectors": 4, "frequency_cm-1": 40, "speed_km_per_s": 4.7, "lifetime_ps": 6.8, "percent_of_heat": 2.7}, {"branch": 3, "at": "q = (1/13, 1/7, 1/7)", "equivalent_wavevectors": 8, "frequency_cm-1": 50, "speed_km_per_s": 4.7, "lifetime_ps": 3.5, "percent_of_heat": 2.4}, {"branch": 3, "at": "q = (0, 0, 1/7)", "equivalent_wavevectors": 2, "frequency_cm-1": 29, "speed_km_per_s": 4.8, "lifetime_ps": 8.7, "percent_of_heat": 2.2}, {"branch": 3, "at": "q = (1/13, 0, 1/7)", "equivalent_wavevectors": 4, "frequency_cm-1": 43, "speed_km_per_s": 5.2, "lifetime_ps": 4.1, "percent_of_heat": 2.0}, {"branch": 1, "at": "q = (1/13, 1/7, 1/7)", "equivalent_wavevectors": 8, "frequency_cm-1": 27, "speed_km_per_s": 2.8, "lifetime_ps": 7.8, "percent_of_heat": 1.9}, {"branch": 3, "at": "q = (1/13, 1/7, 0)", "equivalent_wavevectors": 4, "frequency_cm-1": 39, "speed_km_per_s": 4.9, "lifetime_ps": 4.6, "percent_of_heat": 1.9}], "heat_capacity_weighted_anharmonic_linewidth_percent_of_frequency": 4.7, "cubic_forces_at_classical_thermal_displacements_percent_of_harmonic": 24, "four_phonon_percent_of_heat_carrying_phonons_scattering": 16, "tunnelling_percent_of_conductivity": 30}, "structure": {"cell": {"a": 4.876, "b": 9.045, "c": 7.881}, "sites": [["Sr", "2a", 0, 0.0704, 0], ["Ca", "2a", 0, 0.3294, 0.3695], ["Ca", "2b", 0.5, 0.1801, 0.6691], ["Ca", "2b", 0.5, 0.4265, 0.043], ["Si", "2a", 0, 0.357, 0.7565], ["Si", "2b", 0.5, 0.1485, 0.28]], "relaxed_in": "r²SCAN", "starting_structure": "a calculated one from the Alexandria database"}, "ground_state": {"method": "r²SCAN", "program": "dft", "energy_above_hull_meV_per_atom": 6, "magnetic_order": "none"}, "notes_on_the_results": {"notes": ["The conductivity would be 15% higher without four-phonon scattering, and unchanged in the relaxation-time approximation.", "Our own correction for the longest sound waves, which phono3py's mesh samples poorly, gives 10% of the conductivity.", "The grains' walls are taken to scatter every phonon. The conductivity in grains includes 0.29 W/(m K) of tunnelling, which was calculated again with the walls' scattering added to the modes' widths. The values by axis within one grain include tunnelling.", "Tunnelling isn't calculated again for the mean values without four-phonon scattering and with one isotope of each element, but is held at 0.29 W/(m K).", "By the fitted force constants, the lowest optical mode at Γ is 81 cm⁻¹, moving the atoms mostly along b, with 76% of its kinetic energy on Sr and 19% on Ca (13% on Ca3); and the lowest mode of the waves that double the cell, at q = (0, 1/2, 0), is 45 cm⁻¹, moving the atoms mostly along a, with 55% of its kinetic energy on Sr, 26% on Ca (18% on Ca2) and 19% on Si (13% on Si1). A mode can be low because its atoms are heavy, so these shares needn't show which atom is held most loosely.", "At 600 K its phonons are strongly damped. Heat then also shifts their frequencies, which is left out, and can change the value by a third or more.", "A separate calculation of its harmonic spectrum, by frozen waves, found no imaginary mode at its own wavevectors.", "The remaining notes are on the crystal's structure and ground state.", "At its size, the gap in r²SCAN is typically 20 to 40% too narrow, by our tests, and can be under half the real one."]}, "run_times": {"this_property": ["Drawing of randomly displaced supercells: 1 s on 4 vCPUs (AMD EPYC).", "r²SCAN single point, 122 runs: from 5 s (36 atoms, 2×2×2 k-mesh) to 24 s (60 atoms, 2×2×2 k-mesh) on 16 vCPUs, summing to 28 min.", "r²SCAN DFPT permittivity and Born charges with their ground state (12 atoms, 120 k-points, further k-points of its own for the field's response): 1.7 min on 16 vCPUs (AMD EPYC).", "phono3py and FourPhonon, phonon Boltzmann transport with three-phonon scattering and randomly sampled four-phonon processes, after a fit of force constants to given forces (12 atoms, 637 three-phonon q-points): 2.9 min on 16 vCPUs (AMD EPYC).", "Together these used 8.8 vCPU-hours."]}}